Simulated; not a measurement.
{"formula": "Nb2Se9", "space_group": "P-1", "property": "Seebeck coefficient against doping and temperature", "of": {"carriers": "electrons"}, "method": {"name": "Boltzmann equation at a constant relaxation time, on r²SCAN's bands with spin–orbit coupling and without rVV10", "program": "The DFT code and BoltzTraP2 26.3.1", "known_error": "In our tests on 18 doped crystals with gaps under 1 eV in r²SCAN, it missed 76 measured coefficients by 24 μV/K in the median, and nine in ten by under 100. Our checks add no k-points between the lines that a note describes, so a value can occasionally be off by several times what they show, above all where many bands cross near an edge, as in a supercell."}, "notes": ["Each mass is that of one parabolic band with as many electrons and the same conductivity or Seebeck coefficient. Those are of the electrons alone, and count the undoped crystal's own among them.", "The values without an axis are for grains of all orientations side by side. In so low a symmetry the axes are the conductivity's principal ones, which are found anew at each doping and temperature.", "While one sign of carrier conducts, the coefficient depends on how the relaxation time changes with energy, and not on its length. The second set of values has scattering in proportion to the density of states, which in doped crystals missed measurements by more, nearly always falling short, and sometimes had the wrong sign.", "The highest power factor is sought among the dopings of 10¹⁷ to 10²¹ per cm³ that give the coefficient the carriers' own sign, and leave the Fermi level within 0.5 eV of the gap.", "Doping only moves the Fermi level in the static crystal's bands, which is crude at 10²¹ per cm³. Phonon drag and polarons are left out, and whether the crystal can be so doped or so heated isn't calculated."], "caution": "Some of these results are doubtful; see the notes after them.", "values": {"net_doping_per_cm3": [1e+18, 1e+19, 1e+20, 1e+21], "seebeck_coefficient_microvolt_per_K": {"300 K": [-623, -425, -232, -74], "600 K": [-696, -502, -305, -115], "900 K": [-443, -507, -335, -137]}, "seebeck_coefficient_with_scattering_by_density_of_states_microvolt_per_K": {"300 K": [-574, -377, -188, -60], "600 K": [-664, -468, -273, -99], "900 K": [-503, -494, -314, -123]}, "seebeck_coefficient_by_axis_microvolt_per_K": {"best conducting": {"300 K": [-628, -431, -239, -81], "600 K": [-706, -510, -313, -122], "900 K": [-570, -527, -341, -141]}, "second": {"300 K": [-606, -408, -215, -37], "600 K": [-659, -469, -271, -73], "900 K": [-100, -436, -302, -104]}, "third": {"300 K": [-607, -409, -214, -56], "600 K": [-661, -482, -285, -103], "900 K": [-116, -409, -326, -138]}}, "conductivity_over_relaxation_time_1e18_per_ohm_m_s": {"300 K": [0.02, 0.2, 2.0, 17], "600 K": [0.018, 0.17, 1.7, 15], "900 K": [0.06, 0.17, 1.5, 13]}, "conductivity_over_relaxation_time_by_axis_1e18_per_ohm_m_s": {"best conducting": {"300 K": [0.045, 0.45, 4.4, 40], "600 K": [0.041, 0.41, 4.0, 38], "900 K": [0.13, 0.4, 3.6, 33]}, "second": {"300 K": [0.011, 0.11, 1.1, 6.5], "600 K": [0.0079, 0.078, 0.75, 5.1], "900 K": [0.03, 0.065, 0.56, 4.1]}, "third": {"300 K": [0.0052, 0.052, 0.49, 3.2], "600 K": [0.0039, 0.038, 0.37, 2.8], "900 K": [0.019, 0.036, 0.3, 2.5]}}, "undoped_seebeck_coefficient_microvolt_per_K": {"600 K": -530, "900 K": -396}, "undoped_seebeck_coefficient_with_scattering_by_density_of_states_microvolt_per_K": {"600 K": -678, "900 K": -480}, "undoped_seebeck_coefficient_by_axis_microvolt_per_K": {"best conducting": {"600 K": -781, "900 K": -558}, "second": {"600 K": 6, "900 K": 16}, "third": {"600 K": -77, "900 K": -64}}, "undoped_conductivity_over_relaxation_time_1e18_per_ohm_m_s": {"600 K": 0.0019, "900 K": 0.053}, "undoped_conductivity_over_relaxation_time_by_axis_1e18_per_ohm_m_s": {"best conducting": {"600 K": 0.0038, "900 K": 0.11}, "second": {"600 K": 0.0012, "900 K": 0.029}, "third": {"600 K": 0.00069, "900 K": 0.018}}, "undoped_carriers_of_each_sign_per_cm3": {"600 K": 8.6e+16, "900 K": 2.8e+18}, "fermi_level_above_the_conduction_band_bottom_eV": {"300 K": [-0.12, -0.06, 0.0, 0.11], "600 K": [-0.31, -0.19, -0.06, 0.1], "900 K": [-0.41, -0.32, -0.14, 0.07]}, "conductivity_mass_in_electron_masses": {"300 K": [1.4, 1.4, 1.4, 1.7], "600 K": [1.6, 1.6, 1.6, 1.9], "900 K": [1.9, 1.9, 1.9, 2.1]}, "seebeck_mass_in_electron_masses": {"300 K": [2.7, 2.7, 2.7, 2.5], "600 K": [2.5, 2.5, 2.5, 2.1], "900 K": [2.1, 2.1, 2.1, 1.8]}, "highest_power_factor_over_relaxation_time_1e10_W_per_m_K2_s": {"300 K": 13, "600 K": 24, "900 K": 28}, "doping_at_that_power_factor_per_cm3": {"300 K": 3e+20, "600 K": 5e+20, "900 K": 6e+20}, "seebeck_coefficient_at_that_power_factor_microvolt_per_K": {"300 K": -149, "600 K": -174, "900 K": -187}, "gap_of_these_bands_eV": 0.91}, "structure": {"cell": {"a": 8.213, "b": 8.351, "c": 8.464, "alpha": 98.83, "beta": 94.66, "gamma": 91.96}, "sites": [["Nb", "2i", 0.0838, 0.1375, 0.1023], ["Nb", "2i", 0.4109, 0.4022, 0.3626], ["Se", "2i", 0.0515, 0.5936, 0.7793], ["Se", "2i", 0.0759, 0.8405, 0.1747], ["Se", "2i", 0.1089, 0.2878, 0.4146], ["Se", "2i", 0.1666, 0.0258, 0.8104], ["Se", "2i", 0.2303, 0.4265, 0.0884], ["Se", "2i", 0.311, 0.6824, 0.5046], ["Se", "2i", 0.4046, 0.0954, 0.1913], ["Se", "2i", 0.4646, 0.3039, 0.6445], ["Se", "2i", 0.4734, 0.6889, 0.917]], "relaxed_in": "r²SCAN+rVV10", "starting_structure": "a calculated one from the Materials Project"}, "ground_state": {"method": "r²SCAN+rVV10", "program": "dft", "energy_above_hull_meV_per_atom": 0, "magnetic_order": "none"}, "notes_on_the_results": {"notes": ["The undoped crystal's own electrons and holes change the coefficient by 10 μV/K or more up to 10¹⁹ per cm³ at 900 K, and the second set's often at heavier doping and lower temperature too. Those values hang on the gap, and on giving electrons and holes the same relaxation time. r²SCAN usually makes a gap too narrow. HSE06 gives these bands a gap of 1.48 eV.", "The bands have a gap of 0.91 eV, against a gap of 0.91 eV without spin–orbit coupling.", "Within 0.3 eV of their bottom, the conduction bands have minima at a point near k = (0.4, −0.56, 0.4) (2 valleys). Here k is in the reciprocal axes of the conventional cell. Valleys with a barrier of under 15 meV between them count as one. Where two bands cross, the interpolation can make the crossing look like a valley.", "The sums count the calculated bands' states within 1.2 eV of the band edges, with BoltzTraP2's limit on the Fermi function's argument (fd._FD_XMAX) set to 60. For the second set, our script finds the mean squared velocity at each energy in bins of 0.005 meV, on up to eight randomly shifted k-meshes.", "BoltzTraP2 interpolated the bands from 1,908 k-points that symmetry leaves distinct, and misses further points near the edges by about 1 meV. The crystal's lattice planes lie up to 8.3 Å apart, so each k-point near a band edge was put on a line of 16 across the zone, at right angles to those planes. As a check, the sums were repeated with lines of half as many, and with a Fourier series that is smoother from one line to the next, each time with other random shifts. That changes the given tables of Seebeck coefficients and conductivities by 3% or less, with a coefficient's size taken as at least 86 μV/K and at most 500.", "The undoped values hang on the gap, and the coefficient above all on the assumption that electrons and holes have the same relaxation time. At 600 K they hold only for a perfect crystal, since a real one's defects can outnumber so few carriers. At 300 K so few carriers cross the gap that they aren't given.", "The remaining notes are on the crystal's structure and ground state.", "At its size, the gap in r²SCAN+rVV10 is typically 20 to 40% too narrow, by our tests, and can be under half the real one."]}, "run_times": {"this_property": ["r²SCAN single point, 2 runs (22 atoms): 9 s (3×3×3 k-mesh) and 18 s (80 k-points) on 16 vCPUs (AMD EPYC).", "r²SCAN single point with band energies, 3 runs (22 atoms, 48 k-points): from 22 s (bands at 30 k-points) to 52 s (bands at 151 k-points) on 16 vCPUs (AMD EPYC), summing to 1.7 min.", "r²SCAN+SOC single point with band energies, 18 runs (22 atoms, 36 k-points): from 1.9 min (bands at 42 k-points) to 22 min (bands at 113 k-points) on 16 vCPUs, summing to 1.8 h.", "BoltzTraP2, band interpolation and Boltzmann transport, 3 runs (22 atoms, 15 bands): from 22 s to 32 s (both of those: 1,908 irreducible k-points) on 4 vCPUs (Intel Xeon), summing to 78 s.", "BoltzTraP2, band interpolation and search for valleys (22 atoms, 15 bands, 434 irreducible k-points): 3 s on 4 vCPUs (AMD EPYC).", "Together these used 30 vCPU-hours."]}}